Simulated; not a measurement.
{"formula": "BiGaTe", "space_group": "Pm", "property": "dielectric response", "method": {"name": "r²SCAN perturbation theory for the field, and r²SCAN+rVV10 finite displacements for the vibrations, at 0 K", "program": "dft", "known_error": "In our tests of r²SCAN on salts of Pb or Bi, without spin–orbit coupling, the static permittivity was typically 17% from the measured one and up to 68% (12 crystals), and the electronic permittivity was typically 26% too low where it was over 10 (6 crystals)."}, "notes": ["r²SCAN can greatly overstate the polar distortion of a salt of Pb or Bi, and the frequencies and the static permittivity may then be well off.", "The indices and the reflectance, at normal incidence, hold well below the gap and above the vibrations, and the polarisability is by Clausius and Mossotti's relation. A single permittivity is a mean over directions, and the single index and the reflectance follow from the mean electronic permittivity. The principal indices are listed lowest first, and the birefringence is their spread.", "Tensors have x along a and y in the plane of a and b, and a Born tensor is that of the atom at its site's listed position, with a row for each direction of the field. An element's sites are numbered in the structure's order.", "The listed frequencies are harmonic, at Γ and transverse, with each degenerate set given once. Stability away from Γ wasn't calculated.", "The static permittivity is for a cell that keeps its shape, so it leaves out any part from a piezoelectric strain.", "The remaining notes are on the crystal's structure and ground state.", "The ground state's two gaps alone don't show whether spin–orbit coupling has inverted the bands.", "Without spin–orbit coupling, the gap in r²SCAN+rVV10 of a compound of Pb, Bi or Po can be far wider than the real one, as it is in PbTe and Bi₂Te₃.", "With spin–orbit coupling a gap in r²SCAN+rVV10 is usually too narrow, unless the bands are inverted, so it needn't be nearer the real one than the gap without."], "caution": "Some of these results are doubtful; see the notes after them.", "structure": {"cell": {"a": 6.856, "b": 4.163, "c": 7.632, "beta": 106.73}, "sites": [["Bi", "1a", 0, 0, 0], ["Bi", "1b", 0.3189, 0.5, 0.0157], ["Ga", "1a", 0.0438, 0, 0.3646], ["Ga", "1b", 0.5022, 0.5, 0.3856], ["Te", "1a", 0.4261, 0, 0.5795], ["Te", "1b", 0.9066, 0.5, 0.5156]], "relaxed_in": "r²SCAN+rVV10", "starting_structure": "a calculated one from the Alexandria database"}, "values": {"static_permittivity": 11.8, "electronic_permittivity": 10.0, "ionic_permittivity": 1.73, "refractive_index": 3.17, "principal_refractive_indices": [2.959, 3.054, 3.466], "birefringence": 0.507, "reflectance_below_the_gap": 0.27, "electronic_polarisability_Å3_per_formula_unit": 18.7, "static_permittivity_tensor": [[11.1, 0, -0.13], [0, 14.2, 0], [-0.13, 0, 9.98]], "electronic_permittivity_tensor": [[8.8, 0, -0.14], [0, 12.0, 0], [-0.14, 0, 9.29]], "born_charges_e": [{"site": "Bi1", "mean": 0.03, "tensor": [[-0.28, 0, -0.09], [0, -0.11, 0], [0.37, 0, 0.48]]}, {"site": "Bi2", "mean": 0.01, "tensor": [[-0.31, 0, 0.09], [0, -0.13, 0], [-0.26, 0, 0.48]]}, {"site": "Ga1", "mean": 1.9, "tensor": [[2.08, 0, -0.76], [0, 2.61, 0], [-0.36, 0, 1.02]]}, {"site": "Ga2", "mean": 2.01, "tensor": [[2.78, 0, 0.73], [0, 2.36, 0], [0.37, 0, 0.88]]}, {"site": "Te1", "mean": -1.89, "tensor": [[-1.79, 0, -0.22], [0, -2.36, 0], [-0.13, 0, -1.54]]}, {"site": "Te2", "mean": -2.06, "tensor": [[-2.48, 0, 0.25], [0, -2.37, 0], [0.01, 0, -1.32]]}], "infrared_active_frequencies_cm-1": [32, 42, 59, 61, 78, 102, 115, 122, 133, 166, 173, 176, 193, 215, 231], "permittivity_that_each_adds": [0.01, 0.01, 0.01, 0.07, 0.06, 0.16, 0.0, 0.03, 0.0, 0.32, 0.4, 0.49, 0.03, 0.08, 0.06], "other_optical_frequencies_cm-1": [], "highest_polar_longitudinal_frequency_cm-1": 234}, "ground_state": {"method": "r²SCAN+rVV10", "program": "dft", "energy_above_hull_meV_per_atom": 50, "magnetic_order": "none"}, "notes_on_the_results": {"notes": ["Light that passes straight through the layers has indices of 2.966 and 3.466, which differ by 0.501. The least direct gap is only 1.10 eV in r²SCAN+rVV10, whose gaps are usually too narrow, and spin–orbit coupling is left out, so the electronic permittivity and the figures that follow from it may be far off.", "For a field straight across the layers the static permittivity is 9.98. Of the 1.73 that the ions add to the mean permittivity, 0.49 comes from the vibration at 176 cm⁻¹ (kinetic energy 66% Ga and 33% Te), 0.40 from that at 173 cm⁻¹ (62% Ga and 38% Te) and 0.32 from that at 166 cm⁻¹ (64% Ga and 36% Te). The lowest vibration that adds 0.1 or more is at 102 cm⁻¹ (54% Te and 43% Bi), and adds 0.16. The polar vibrations' mean frequency, weighted by what each adds and taken over inverse squares, is 137 cm⁻¹. That leaves out those under 61 cm⁻¹, which together add only 0.03.", "The lowest optical vibration's kinetic energy is 51% Bi, 30% Te and 19% Ga, and the highest one's 81% Ga and 13% Te.", "Spin–orbit coupling more than halves the gap in r²SCAN+rVV10, so these values, which leave it out, may be far off."]}, "run_times": {"this_property": ["r²SCAN+rVV10 finite-difference Γ-point phonons with their ground state (6 atoms, 120 k-points): 68 s on 16 vCPUs (AMD EPYC).", "r²SCAN DFPT permittivity and Born charges with their ground state (6 atoms, 120 k-points, 462-point k-mesh for the density and further k-points of its own for the field's response): 2.9 min on 16 vCPUs (AMD EPYC).", "Together these used 65 vCPU-minutes."]}}